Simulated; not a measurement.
{"formula": "Sr2Ca6Ru", "space_group": "Fm-3m", "property": "orbital make-up of the electronic states", "method": {"name": "r²SCAN, with Löwdin's projections of the states", "program": "our DFT code", "known_error": "In our tests on 61 crystals, our DFT code and VASP agreed within 0.05 eV on a centre and 1 point on a share nine times in ten, but another choice of orbitals often changes a share by 10 to 60% of itself, and typically moves a centre by 0.1 eV, or by 0.3 for an early metal's d and 0.7 for a metal's p."}, "notes": ["Our DFT code projects the states on free atoms' orbitals, made orthogonal by Löwdin's method, and our own script averages over energy, so counts and shares are approximate.", "The remaining notes are on the crystal's structure and ground state.", "r²SCAN can give a metal moments that are too large, or that the real one lacks, and can choose the wrong order."], "caution": "Some of these results are doubtful; see the notes after them.", "values": {"filled_shells": null, "shares_at_the_fermi_level_percent": null}, "structure": {"cell": {"a": 11.442}, "sites": [["Sr", "8c", 0.25, 0.25, 0.25], ["Ca", "24e", 0.2404, 0, 0], ["Ru", "4a", 0, 0, 0]], "relaxed_in": "r²SCAN", "starting_structure": "a calculated one from the Alexandria database"}, "ground_state": {"method": "r²SCAN", "program": "our DFT code", "energy_above_hull_meV_per_atom": 42, "magnetic_order": "ferromagnetic", "kind_of_order_is_decided_in_this_method": false}, "notes_on_the_results": {"notes": ["A run for this analysis departs from the ground state's: a moment differs by 0.40 μB. So one of the two isn't converged, or they are in different states. For that reason its figures, which follow, don't count as the crystal's values. Filled states per atom, of the shells that this analysis covers, with their centre, and in brackets their mean energies around the 10% and the 90% mark: Ru 4d, 8.6 electrons at −1.21 eV (−1.51 to −0.69). Energies are from the Fermi level, and states are counted down to −12 eV. A shell may have gaps between its marks, and a little weight in a distant band can pull either one far out.", "A run for this analysis departs from the ground state's: a moment differs by 0.40 μB. So one of the two isn't converged, or they are in different states. For that reason its figures, which follow, don't count as the crystal's values. States at the Fermi level, per eV and per atom of each element: Sr 4d 1.032, Ca 3d 0.451 and Ru 4d 0.272. So the states there are 30% Sr 4d, 40% Ca 3d, 4% Ru 4d and 26% in other orbitals. The d shells of Sr and Ca are wide enough to take in part of their neighbours' states, so their shares can be too high. All the states, of both spins, per eV and atom: 0.759 at the Fermi level. Below it they average 0.917 over 0.3 eV and 1.256 over 1.5 eV, and above it 1.049 and 1.068. Within 1.5 eV of the Fermi level, and averaged over about 0.1 eV, that density is highest (3.04) at −1.35 eV, and stays above half of that from −1.48 to −1.12 eV. It is lowest (0.73) at −0.80 eV.", "The remaining notes are on the crystal's structure and ground state.", "The magnetic order is undecided, since a rougher run with opposed spins, which are slight within the atomic spheres, ended near or below parallel spins and wasn't followed up.", "The ground state leaves out spin–orbit coupling, which is strong on Ru, and can change or remove the moments, and with them the order and any gap."]}, "run_times": {"this_property": ["Our DFT code, r²SCAN single point with density of states, 8 runs (9 atoms, 10×10×10 k-mesh for the density of states, spin-polarised): from 36 s (6×6×6 k-mesh) to 70 s (8×8×8 k-mesh) on 16 vCPUs (AMD EPYC), summing to 6.7 min.", "Of these, the runs added for the analysis of the shells (methods run: r²SCAN) used 55 vCPU-minutes.", "Of these, the runs added for the analysis of the Fermi level (methods run: r²SCAN) used 53 vCPU-minutes.", "A calculation may also rest on runs that weren't added for it."]}}